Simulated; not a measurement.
{"formula": "Sr4Ca3Ir2", "space_group": "C2/m", "property": "Bader charges", "method": {"name": "r²SCAN, with Bader's analysis of the density", "program": "our DFT code", "known_error": "In our tests on over 100 crystals, our DFT code's and VASP's mean charges of an element differed by 0.01 e in the median, and by about 0.3 e at most, in perchlorates, where our DFT code's match a calculation with all the electrons."}, "notes": ["Sites are numbered by element in the order of the structure's list, and are given only where an element's atoms differ by 0.05 e or more.", "A Bader charge is not an oxidation state: in a salt it's usually smaller, and in an alloy it also counts how the atoms share the space.", "Our own script averages the atoms' charges, and gives any maximum of the density on a bond between two like atoms of a non-metal or metalloid to those atoms.", "Electrons between the atoms, as in an electride, count as an atom's unless the density has a maximum there.", "The values leave out spin–orbit coupling."], "values": {"mean_charges_e": {"Sr": 0.92, "Ca": 0.69, "Ir": -2.87}, "charges_of_unlike_sites_e": {"Sr1": 0.96, "Sr2": 0.88, "Ca1": 0.77, "Ca2": 0.65}, "mean_basin_volumes_Å3": {"Sr": 32.3, "Ca": 29.6, "Ir": 52.2}}, "structure": {"cell": {"a": 17.763, "b": 4.332, "c": 9.253, "beta": 115.14}, "sites": [["Sr", "4i", 0.2277, 0, 0.1392], ["Sr", "4i", 0.3911, 0, 0.6624], ["Ca", "2a", 0, 0, 0], ["Ca", "4i", 0.0819, 0, 0.7219], ["Ir", "4i", 0.398, 0, 0.0564]], "relaxed_in": "r²SCAN", "starting_structure": "a calculated one from the Alexandria database"}, "ground_state": {"method": "r²SCAN", "program": "our DFT code", "energy_above_hull_meV_per_atom": 82, "magnetic_order": "none"}, "run_times": {"this_property": ["Our DFT code, r²SCAN single point with Bader charges (9 atoms, 405 k-points): 19 s on 16 vCPUs (Intel Xeon)."]}}